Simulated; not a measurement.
{"material": "amorphous SiO₂/largely crystalline HfO₂ with an oxide layer of 75% Sr and 25% Zr", "family": "dipole layers between amorphous silica and largely crystalline hafnia", "design": {"dopant": "Sr", "codopant": "Zr", "share": 25}, "added_cations_1e14_per_cm2": {"Sr": 5.44, "Zr": 1.81}, "method": "Learned potentials made this structure. NEP89 quenched the two films, and PET-MAD relaxed them, and then, with every mass set to 25 u, melted the middle of the stack at 5000 K, held it at 3200 K for 4.5 ps, cooled it to 1400 K in 9 ps and then to 100 K, and relaxed it. r²SCAN at 500 eV (PAW, Γ point, dipole correction) then relaxed it for up to 12 steps, towards 0.12 eV/Å. Atoms tagged 0 stayed where the potentials put them, and those tagged 2 moved as one body. The undoped stacks' and crystalline oxides' values were calculated beforehand in the DFT code, with the same PAW files. A threshold shift is the vacuum step of a blank, which is the same stack with a layer of HfO₂, less this stack's.", "check_against_measurements": "This method missed its check: for six elements, differences between mean shifts were 0.32 V off, where 0.25 was allowed and predicting no change gives 0.44. That supports a large change's direction, and not its size. The other quantities are unchecked. Measured with Sr alone, in other stacks: the most negative of five caps of unknown dose (Kirsch et al., Applied Physics Letters, 2008), whose shifts were 0.25 to 0.6 V in size (Sivasubramani et al., VLSI Symposium 2007). No measured shift was compared for Zr.", "limits": "There is no silicon channel, gate metal or fixed charge, and the layer was put at the interface by hand. The potentials have no explicit long-range electrostatics. PET-MAD's energies favour large dipoles more than r²SCAN's do, so it probably exaggerates differences between layers. The slab's free faces can set its gap. The melt's height is fixed by an assumed volume for each oxide, which the added thickness mostly repeats.", "note": "This is one small glass. Its step scatters from glass to glass by 0.6 to 1.2 V, depending on the layer, so only the mean of many is a prediction. A state's shares are as the DFT code divides it among the atoms, and another division would give other shares.", "zero_of_the_shifts": "The blank only adds HfO₂ to HfO₂, which should shift nothing, yet its vacuum step lies 0.26 ± 0.05 V from that of the stack with no layer, for an unknown cause. So the zero of these shifts is unsure by about that much, and those from the blank were mostly more negative than the measured ones.", "threshold_shift_of_all_cells_V": {"mean": -1.057, "standard_error": 0.075, "cells": 128, "mean_from_the_stack_with_no_layer": -0.793}, "r2SCAN": {"vacuum_step_hafnia_less_silica_eV": -0.436, "slab_gap_eV": 3.984, "highest_filled_state_shares": {"Si": 0.0, "O": 0.94, "Hf": 0.04, "Sr": 0.01, "Zr": 0.0}, "lowest_empty_state_shares": {"Si": 0.08, "O": 0.63, "Hf": 0.07, "Sr": 0.19, "Zr": 0.03}, "threshold_shift_V": -0.526, "largest_force_left_eV_per_angstrom": 0.115, "dopants": {"Sr": {"effective_coordination_number": 4.84, "oxygen_bond_angstrom": 2.543, "share_of_its_oxygens_on_Si": 0.5, "share_of_its_oxygens_on_Hf": 0.45}, "Zr": {"effective_coordination_number": 4.75, "oxygen_bond_angstrom": 2.031, "share_of_its_oxygens_on_Si": 0.5, "share_of_its_oxygens_on_Hf": 0.4}}, "Si_O_Si_bridges": 43, "oxygens_on_one_Si": 10, "O_O_bonds": 0}, "structure_from_the_learned_potentials": {"cell_angstrom": [10.5, 10.5, 29.0], "elements": "Si O Si O O Si Si O Si O O O O Si O Si O O O O Si O Si O O Si Si Si O O O O Si O O Si O O O Si O O O Si O Si O O O O O O O Si Si O O O O O O O Si Si Si O Si O O Si O O Hf Hf Hf Hf Hf O O O Hf Hf O Hf Hf O O O O O O Hf O O O O O O Hf Hf O Hf O O O O O O Hf O O O Hf O Hf O Hf Hf O O O O O Hf O Hf O O O O O Hf Hf O Hf Hf O O O O O O O O O Sr O O Zr O O Sr O Sr Sr Zr O O O O Sr Sr", "tags": "111100101001000000000101111000010101001010100010101100110001111111110011222122222111221121121212111112121112121222121121221212121221122121112122111111111111111111", "positions_angstrom": [[6.996, 4.717, 9.11], [5.816, 1.772, 11.594], [0.011, 0.848, 11.772], [0.812, 1.098, 13.162], [0.617, 8.298, 5.719], [5.634, 7.336, 8.4], [6.299, 2.753, 12.773], [6.863, 6.361, 8.85], [9.302, 7.61, 10.228], [8.092, 10.269, 7.796], [0.619, 5.64, 5.855], [4.988, 7.926, 9.741], [3.835, 1.949, 5.229], [0.667, 4.243, 6.685], [4.625, 6.351, 7.574], [8.202, 0.136, 6.201], [4.425, 3.103, 7.471], [7.179, 9.641, 5.389], [0.771, 4.534, 8.284], [8.822, 2.155, 8.43], [4.677, 1.736, 8.309], [5.646, 4.396, 9.898], [8.435, 2.931, 7.063], [2.577, 9.075, 9.512], [6.384, 1.959, 14.17], [4.363, 4.526, 14.243], [4.344, 1.223, 11.181], [1.352, 7.004, 6.315], [7.817, 1.752, 6.078], [5.42, 7.312, 5.228], [9.778, 3.491, 6.363], [0.056, 8.577, 10.006], [3.579, 0.453, 5.872], [7.769, 3.384, 12.508], [2.006, 3.444, 6.253], [3.789, 8.747, 10.524], [9.753, 10.49, 5.721], [1.272, 7.04, 7.949], [3.574, 7.808, 11.773], [5.799, 8.831, 5.794], [6.938, 9.302, 12.585], [2.869, 7.014, 5.767], [3.263, 1.884, 12.132], [7.788, 0.97, 8.844], [6.238, 1.427, 8.633], [0.658, 9.84, 6.217], [8.28, 4.293, 10.116], [2.009, 0.063, 5.662], [9.532, 6.471, 9.086], [0.725, 9.852, 7.826], [7.79, 0.463, 10.356], [7.948, 8.446, 10.386], [3.978, 0.544, 7.45], [3.627, 3.347, 6.075], [0.245, 5.955, 12.025], [0.918, 0.41, 10.448], [5.976, 8.555, 7.387], [4.214, 4.76, 5.476], [7.401, 4.099, 7.586], [0.926, 6.461, 13.348], [9.438, 6.884, 11.67], [3.925, 1.919, 9.731], [8.955, 3.571, 11.418], [0.586, 5.992, 8.996], [7.952, 9.756, 11.44], [5.265, 4.03, 12.859], [1.073, 9.662, 9.408], [10.116, 4.461, 12.133], [4.566, 9.791, 5.311], [4.319, 6.324, 5.971], [9.72, 2.166, 11.221], [1.167, 5.866, 10.548], [6.835, 4.48, 22.24], [9.422, 2.727, 23.339], [4.172, 9.729, 23.332], [2.568, 4.496, 18.582], [9.424, 9.726, 23.336], [8.276, 0.98, 23.764], [5.426, 6.228, 21.756], [2.704, 6.229, 21.951], [1.588, 4.48, 22.243], [5.182, 6.298, 19.545], [4.06, 4.489, 19.97], [10.367, 2.731, 19.718], [9.422, 6.225, 23.338], [5.466, 4.482, 23.715], [9.308, 8.031, 19.71], [9.079, 6.215, 17.989], [0.216, 7.982, 23.705], [4.087, 8.216, 19.237], [6.414, 2.82, 17.995], [1.589, 7.98, 22.235], [1.095, 2.902, 18.069], [8.274, 4.48, 23.767], [1.912, 1.294, 16.107], [0.215, 4.475, 23.713], [8.963, 2.694, 18.236], [9.189, 9.856, 18.03], [2.359, 7.755, 18.098], [2.368, 1.212, 18.106], [1.614, 9.77, 18.246], [6.838, 7.974, 22.237], [1.148, 6.04, 18.097], [2.701, 2.732, 21.955], [6.559, 1.043, 20.06], [4.094, 0.778, 19.249], [3.691, 6.105, 18.064], [0.177, 2.722, 21.757], [5.129, 2.736, 19.573], [7.956, 6.226, 21.945], [6.522, 7.968, 20.106], [5.423, 2.738, 21.756], [6.839, 0.98, 22.237], [2.701, 9.73, 21.944], [0.029, 9.737, 19.593], [5.465, 0.981, 23.704], [7.915, 0.896, 18.406], [5.326, 9.711, 19.654], [8.275, 7.972, 23.764], [6.567, 4.438, 20.03], [7.951, 2.731, 21.95], [3.025, 7.983, 23.762], [9.332, 0.93, 19.96], [4.172, 2.731, 23.342], [1.324, 7.882, 20.028], [1.586, 0.979, 22.237], [8.122, 8.117, 16.161], [3.025, 0.978, 23.763], [1.319, 4.457, 20.168], [0.174, 9.731, 21.751], [5.466, 7.98, 23.708], [7.882, 8.011, 18.086], [7.9, 4.579, 18.398], [3.025, 4.483, 23.772], [4.174, 6.23, 23.341], [10.365, 6.28, 19.662], [5.424, 9.725, 21.749], [6.542, 9.734, 18.047], [9.277, 4.538, 19.913], [3.665, 2.873, 18.061], [0.181, 6.225, 21.758], [3.091, 3.517, 14.286], [0.215, 0.974, 23.711], [7.948, 9.727, 21.955], [3.796, 10.418, 14.301], [10.164, 6.788, 15.79], [4.455, 10.152, 10.961], [1.841, 7.849, 16.236], [2.659, 1.428, 14.156], [9.409, 10.159, 12.087], [5.282, 4.243, 15.53], [2.79, 7.995, 14.057], [7.84, 1.198, 16.317], [3.518, 4.17, 10.917], [10.125, 2.284, 16.058], [6.73, 2.962, 15.97], [4.254, 6.082, 13.865], [8.233, 4.162, 16.22], [1.356, 1.132, 20.011], [6.568, 6.253, 18.128], [6.729, 9.941, 14.981], [5.9, 6.94, 12.047]]}, "structure_after_r2SCAN": {"cell_angstrom": [10.5, 10.5, 29.0], "elements": "Si O Si O O Si Si O Si O O O O Si O Si O O O O Si O Si O O Si Si Si O O O O Si O O Si O O O Si O O O Si O Si O O O O O O O Si Si O O O O O O O Si Si Si O Si O O Si O O Hf Hf Hf Hf Hf O O O Hf Hf O Hf Hf O O O O O O Hf O O O O O O Hf Hf O Hf O O O O O O Hf O O O Hf O Hf O Hf Hf O O O O O Hf O Hf O O O O O Hf Hf O Hf Hf O O O O O O O O O Sr O O Zr O O Sr O Sr Sr Zr O O O O Sr Sr", "tags": "111100101001000000000101111000010101001010100010101100110001111111110011222122222111221121121212111112121112121222121121221212121221122121112122111111111111111111", "positions_angstrom": [[6.974, 4.715, 9.095], [5.781, 1.892, 11.489], [-0.007, 0.883, 11.733], [0.832, 1.153, 13.085], [0.617, 8.298, 5.719], [5.634, 7.336, 8.4], [6.189, 2.901, 12.667], [6.863, 6.361, 8.85], [9.315, 7.638, 10.214], [8.092, 10.269, 7.796], [0.619, 5.64, 5.855], [4.999, 7.969, 9.72], [3.835, 1.949, 5.229], [0.667, 4.243, 6.685], [4.625, 6.351, 7.574], [8.202, 0.136, 6.201], [4.425, 3.103, 7.471], [7.179, 9.641, 5.389], [0.771, 4.534, 8.284], [8.822, 2.155, 8.43], [4.677, 1.736, 8.309], [5.604, 4.362, 9.81], [8.435, 2.931, 7.063], [2.603, 9.167, 9.439], [6.087, 2.159, 14.083], [4.286, 4.724, 14.102], [4.327, 1.276, 11.126], [1.352, 7.004, 6.315], [7.817, 1.752, 6.078], [5.42, 7.312, 5.228], [9.778, 3.491, 6.363], [0.108, 8.568, 10.021], [3.579, 0.453, 5.872], [7.726, 3.409, 12.517], [2.006, 3.444, 6.253], [3.794, 8.815, 10.46], [9.753, 10.49, 5.721], [1.272, 7.04, 7.949], [3.498, 7.876, 11.679], [5.799, 8.831, 5.794], [6.905, 9.375, 12.546], [2.869, 7.014, 5.767], [3.246, 1.973, 12.044], [7.788, 0.97, 8.844], [6.238, 1.427, 8.633], [0.658, 9.84, 6.217], [8.247, 4.309, 10.116], [2.009, 0.063, 5.662], [9.524, 6.499, 9.066], [0.725, 9.852, 7.826], [7.795, 0.5, 10.36], [7.978, 8.497, 10.364], [3.978, 0.544, 7.45], [3.627, 3.347, 6.075], [0.22, 5.963, 12.011], [0.882, 0.448, 10.403], [5.976, 8.555, 7.387], [4.214, 4.76, 5.476], [7.401, 4.099, 7.586], [0.908, 6.492, 13.316], [9.427, 6.901, 11.648], [3.868, 1.924, 9.681], [8.912, 3.595, 11.419], [0.568, 5.996, 8.985], [7.958, 9.79, 11.432], [5.232, 4.243, 12.709], [1.078, 9.684, 9.397], [10.061, 4.486, 12.153], [4.566, 9.791, 5.311], [4.319, 6.324, 5.971], [9.686, 2.2, 11.207], [1.133, 5.852, 10.539], [6.766, 4.888, 21.945], [9.353, 3.135, 23.044], [4.103, 10.137, 23.036], [2.518, 4.891, 18.292], [9.355, 10.134, 23.041], [8.206, 1.388, 23.469], [5.356, 6.636, 21.461], [2.635, 6.637, 21.656], [1.519, 4.888, 21.948], [5.105, 6.707, 19.24], [4.0, 4.908, 19.675], [10.31, 3.142, 19.427], [9.352, 6.634, 23.043], [5.397, 4.89, 23.42], [9.251, 8.413, 19.46], [9.005, 6.612, 17.734], [0.146, 8.39, 23.41], [4.041, 8.634, 18.893], [6.378, 3.19, 17.714], [1.519, 8.388, 21.94], [1.049, 3.298, 17.781], [8.205, 4.888, 23.472], [1.875, 1.596, 15.917], [0.146, 4.883, 23.418], [8.911, 3.093, 17.944], [9.113, 10.209, 17.762], [2.268, 8.146, 17.825], [2.324, 1.595, 17.91], [1.561, 10.164, 18.016], [6.768, 8.383, 21.942], [1.078, 6.408, 17.806], [2.632, 3.14, 21.66], [6.51, 1.44, 19.765], [4.045, 1.174, 18.996], [3.622, 6.51, 17.76], [0.108, 3.13, 21.462], [5.082, 3.146, 19.293], [7.887, 6.634, 21.65], [6.466, 8.376, 19.792], [5.353, 3.146, 21.46], [6.769, 1.388, 21.942], [2.632, 10.138, 21.648], [-0.043, 10.115, 19.314], [5.395, 1.389, 23.409], [7.878, 1.284, 18.131], [5.276, 10.113, 19.359], [8.206, 8.38, 23.469], [6.498, 4.824, 19.731], [7.882, 3.139, 21.655], [2.956, 8.391, 23.467], [9.285, 1.325, 19.659], [4.103, 3.139, 23.046], [1.267, 8.259, 19.735], [1.517, 1.387, 21.942], [7.983, 8.431, 15.912], [2.956, 1.386, 23.467], [1.254, 4.858, 19.873], [0.105, 10.139, 21.456], [5.396, 8.388, 23.413], [7.814, 8.393, 17.845], [7.837, 4.974, 18.121], [2.955, 4.891, 23.477], [4.104, 6.638, 23.046], [10.309, 6.658, 19.385], [5.355, 10.133, 21.453], [6.468, 10.147, 17.725], [9.204, 4.928, 19.634], [3.618, 3.259, 17.806], [0.112, 6.633, 21.463], [3.032, 3.705, 14.085], [0.146, 1.383, 23.416], [7.879, 10.135, 21.66], [3.808, 10.55, 14.232], [10.028, 7.086, 15.539], [4.479, 10.203, 10.932], [1.654, 8.258, 16.001], [2.672, 1.568, 14.051], [9.417, 10.181, 12.082], [5.202, 4.502, 15.395], [2.702, 8.187, 13.915], [7.859, 1.565, 16.037], [3.463, 4.228, 10.828], [10.132, 2.674, 15.776], [6.744, 3.299, 15.726], [4.164, 6.275, 13.746], [8.21, 4.574, 15.917], [1.298, 1.55, 19.745], [6.492, 6.629, 17.841], [6.57, 10.218, 14.899], [5.839, 7.074, 12.12]]}, "run_times": ["melt and quench of 2 cells with the learned potential PET-MAD, 64 runs (162 atoms): 3,407 to 6,170 s each on 4 vCPUs (AMD EPYC).", "r²SCAN relaxation, 128 runs (162 atoms): 111 to 1,262 s each on 16 vCPUs (AMD EPYC, Intel Xeon).", "HSE06 single point, 4 runs (162 atoms): 439 to 702 s each on 16 vCPUs (AMD EPYC)."]}